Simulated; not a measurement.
{"formula": "Sc4Ni2Cu3", "space_group": "P-3m1", "property": "optical response and colour of a metal", "method": {"name": "r²SCAN", "program": "dft", "known_error": "In our tests on 21 metals, its reflectance near 633 nm missed the measured one by 4 percentage points in the median, but by 19 to 28 in copper, TiN and AuAl₂, and in an earlier test by 38 in VN."}, "notes": ["The spectrum is that of independent particles, without local fields or spin–orbit coupling. The free electrons' damping isn't calculated, but taken as 0.1 eV. The transitions between bands are smeared by 0.1 eV, and their lifetimes, which would smooth peaks and dips, are left out.", "A reflectance is a flat surface's at normal incidence, and the colour is that of its mirror reflection in daylight. They and ε are means over polarisations. The film is free-standing and has that mean ε, and the sunlight is AM1.5G. The sphere is far smaller than the wavelength, and a value for a range is a mean over photon energy.", "r²SCAN puts the filled d bands of Cu too high, so any transitions from them begin too low, in a true metal by some tenths of an eV.", "The lowest plasmon is taken as the first energy at which ε₁ rises through zero with an ε₂ under 2, or under 5 if that zero is sharp. The strongest peak of energy loss can lie far higher. Over 8 eV ε₁ often grazes zero, so the plasmon can be many eV wide, and another zero could have counted. Its energy hasn't been tested against measurement."], "values": {"unscreened_plasma_energy_of_free_electrons_eV": 3.65, "least_unscreened_plasma_energy_over_polarisations_eV": 3.29, "polarisation_of_plasmon_and_onset": "across c", "lowest_plasmon_eV": 12.95, "interband_onset_eV": null, "reflectance_percent": {"450 nm": 43, "550 nm": 50, "633 nm": 53, "650 nm": 54}, "permittivity_at_633_nm": {"ε1": -4.7, "ε2": 12}, "interband_ε2": {"0.5 eV": 81, "0.75 eV": 59, "1 eV": 42, "1.25 eV": 26, "1.5 eV": 17, "2 eV": 11, "3 eV": 10, "5 eV": 8.0}, "plasmonic_quality_−ε1/ε2_at_633_nm": 0.4, "colour_CIELAB": {"L*": 76, "a*": 1, "b*": 7, "C*": 7}, "sunlight_absorbed_by_an_opaque_piece_percent": 38, "daylight_through_a_10_nm_film_percent": 37, "width_of_hyperbolic_range_eV": 0.0, "absorption_of_a_small_sphere_in_water_um2_per_um3": {"400 to 700 nm": 22, "700 to 1350 nm": 5.7}, "mean_interband_ε2_from_800_to_2500_nm": 43}, "structure": {"cell": {"a": 4.364, "c": 8.62}, "sites": [["Sc", "2c", 0, 0, 0.3313], ["Sc", "2d", "1/3", "2/3", 0.1154], ["Ni", "2d", "1/3", "2/3", 0.8079], ["Cu", "1a", 0, 0, 0], ["Cu", "2d", "1/3", "2/3", 0.5079]], "relaxed_in": "r²SCAN", "starting_structure": "a calculated one from the Alexandria database"}, "ground_state": {"method": "r²SCAN", "program": "dft", "energy_above_hull_meV_per_atom": 66, "magnetic_order": "none"}, "notes_on_the_results": {"notes": ["The free electrons' plasma energy is 3.65 eV (3.8 across c and 3.3 along c). The plasmon is given for light polarised across c, where the crystal conducts best. That polarisation's ε₁ first rises through zero at 2.57 eV, but with an ε₂ of 10 that is too damped to count as a plasmon. The lowest zero that is sharp, or has little loss, is the plasmon at 12.95 eV.", "Up to 8 eV, the mean ε₂ of the transitions between bands has a local peak of 11 at 4.5 eV. For light polarised across c, the ε₂ of the transitions between bands is already over 1 at 0.3 eV, the lowest energy that is looked at, so no onset is given. A clear window, in which it stays under 1 just above the plasmon, is looked for only where the plasmon lies under 5 eV.", "At 633 nm, by axis, ε is −1.8 + 10i across c and −10 + 15i along c. Depending on the polarisation, it reflects 46% across c and 66% along c, a contrast of 19 points by the unrounded values.", "The absorption of a small sphere of it in water has no strong, clear peak between 0.5 and 5 eV, but rises to 67 μm² per μm³ by 5 eV. The sphere's plasmon needs ε₁ near −3.5 and a small ε₂.", "From 2.58 eV to 3.40 eV, ε₁ is negative for one polarisation and positive for another, and that is the widest of several such stretches. But to count as hyperbolic it has to be larger in size than ε₂ in both, and no such range is 0.05 eV wide. Within that stretch it comes nearest at 2.76 eV, where ε is 1.5 + 10i across c and −2.1 + 10i along c."]}, "run_times": {"this_property": ["r²SCAN single point with independent-particle optics (9 atoms, 500 k-points, 144 bands, k·p interpolation between the k-points): 1.8 min on 4 vCPUs (AMD EPYC)."]}}